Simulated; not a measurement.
{"material": "amorphous Al₆₉Si₃₁ oxide", "family": "silicate, aluminate and oxynitride glasses", "design": {"Al": 69, "Mg": 0, "Sr": 0, "La": 0, "Y": 0, "Sc": 0, "Ta": 0, "Ti": 0, "nitrogen": 0}, "nominal_atomic_percent": {"Al": 25.99, "Si": 11.68, "O": 62.34}, "method": "A learned potential (a NEP fitted to r²SCAN) cooled 16 melts of about 400 atoms from 3510 K at 7 K/ps in LAMMPS. Anions were kept from pairing in the melts, and any percentage of N in the name is of the anions. The densities and neighbours are the potential's, at 300 K, over the 16 that stayed amorphous. The mean coordination counts the anions around a cation, which lie within 2.4 Å of Al and 2.1 Å of Si. The neighbours are counted in the same way. The rest are means over small cells, which the potential quenched faster. r²SCAN in the DFT code relaxed the atoms without spin, in a cell whose volume the potential had set, and HSE06 was run on the result. A gap lies between a cell's highest filled and lowest empty levels at Γ, so tail and defect states count. The formation energy is from the elements' crystals and O₂ and N₂ molecules, with no correction. The quench is many orders of magnitude faster than any real melt's, and the glass has no hydrogen or pores, so a deposited film may be denser or lighter. This composition may crystallise or unmix when it is really melted.", "check_against_measurements": {"summary": "This method's density was compared with 56 measurements on bulk silicate, aluminate and oxynitride glasses, of which 23 were new after the potential's last refit. It was 4% low on average and 11% low at worst, in the only glass with Ta, and a change between two glasses was off by 3.7% (root mean square). Only one glass had Ti, and every one with nitrogen also had Mg, Sr, Sc, Y or La. The number density is the same quantity over the known mean mass, so it has the same errors. No deposited film was compared, and nor was any gap, formation energy or coordination number.", "properties": {"density": {"bar": "met", "least_change_taken_as_resolved": "8%"}, "number density": {"bar": "met", "least_change_taken_as_resolved": "8%"}}}, "density_g_per_cm3": {"mean": 2.697, "standard_error": 0.01}, "atoms_per_nm3": {"mean": 80.159, "standard_error": 0.284}, "mean_coordination": {"mean": 4.3, "standard_error": 0.01}, "formation_energy_ev_per_atom": {"mean": -3.038, "standard_error": 0.006}, "r2scan_gap_ev": {"mean": 4.277, "standard_error": 0.149}, "hse06_gap_ev": {"mean": 5.393, "standard_error": 0.151}, "each_glass_density_g_per_cm3": [2.713, 2.645, 2.76, 2.689, 2.627, 2.71, 2.71, 2.68, 2.678, 2.685, 2.641, 2.75, 2.73, 2.737, 2.708, 2.692], "neighbours": {"Al": {"O": {"number": 4.43, "distance_angstrom": 1.825}}, "Si": {"O": {"number": 4.012, "distance_angstrom": 1.633}}}, "small_cells": {"asked": 6, "relaxed": 6, "with_hse06": 6, "whose_relaxation_ended_early": 0, "with_crystalline_order": 0}, "run_times": ["a learned potential's quench at 7 K/ps in LAMMPS, 4 melts to a run, 4 runs (398 to 401 atoms): 4,048 to 4,113 s each on 4 vCPUs (AMD EPYC).", "a learned potential's quench of 6 small cells in LAMMPS (77 atoms): 215 s on 4 vCPUs (AMD EPYC).", "r²SCAN relaxation, 6 runs (77 atoms): 14 to 59 s each on 16 vCPUs (AMD EPYC, Intel Xeon).", "r²SCAN single point, 6 runs (77 atoms): 7 to 14 s each on 16 vCPUs (AMD EPYC, Intel Xeon).", "HSE06 single point, 6 runs (77 atoms): 19 to 94 s each on 16 vCPUs (AMD EPYC, Intel Xeon)."]}